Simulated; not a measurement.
{"series": "Ions by the loss of Cl from GeEtₙCl, in the gas", "what_changes": "the number of Et ligands, n", "about": "These values are gathered from the members' own records, and the series may have further members that aren't given here. A pair of members is compared in the methods that have both. The methods disagree on it if two put it in opposite orders, each by more than any stated margin, and it's otherwise too close to tell if one is within that margin. Signs are counted likewise. A percentage is null where the mean size is within the margin. Agreement between methods doesn't show that they're right.", "quantities": [{"quantity": "the threshold at 0 K of dissociative attachment, with the electron on what is lost, in eV", "methods_and_checks": ["A threshold is the least energy that an electron has to bring for the parts at rest, with no barrier or resonance calculated, and a negative one means that the step gives out energy. Single points in PySCF, in a triple-zeta basis with diffuse functions (quadruple zeta for CCSD(T)), on ωB97X-D3(BJ) structures, with a shared spin–orbit shift and, unless the value is vertical, zero-point energy. A member may never have been made. Each ion has the lowest form that any start reached. Other isomers weren't searched for, and may lie lower. Thresholds of attachment aren't checked against measurements."], "members": [{"member": "e⁻ + GeCl → Ge + Cl⁻", "note": "One determinant may give only part of the spin–orbit lowering of the free Ge, so thresholds that produce it may be too high.", "ωB97M-V": 0.48, "PBE0-D3(BJ)": 0.57, "r²SCAN-D4": 0.6, "B2GP-PLYP-D3(BJ)": 0.52, "CCSD(T)": 0.45}, {"member": "e⁻ + GeEtCl → GeEt + Cl⁻", "ωB97M-V": 0.59, "PBE0-D3(BJ)": 0.64, "r²SCAN-D4": 0.62, "B2GP-PLYP-D3(BJ)": 0.63, "CCSD(T)": 0.61}, {"member": "e⁻ + GeEt3Cl → GeEt3 + Cl⁻", "ωB97M-V": 0.96, "PBE0-D3(BJ)": 0.96, "r²SCAN-D4": 0.89, "B2GP-PLYP-D3(BJ)": 1.0}], "agreement": {"margin": 0.05, "all methods": {"on_each_member's_sign": {"agree": 3, "disagree": 0}, "on_each_pair's_order": {"agree": 2, "disagree": 0, "too_close_to_tell": 1}}, "PBE0-D3(BJ) against ωB97M-V": {"on_each_member's_sign": {"agree": 3, "disagree": 0}, "on_each_pair's_order": {"agree": 3, "disagree": 0}, "mean_difference": 0.0467, "mean_absolute_difference_as_percent_of_the_mean_size": 6.9, "mean_absolute_difference_in_changes_between_members_as_percent_of_their_mean_size": 18.7}, "r²SCAN-D4 against ωB97M-V": {"on_each_member's_sign": {"agree": 3, "disagree": 0}, "on_each_pair's_order": {"agree": 2, "disagree": 0, "too_close_to_tell": 1}, "mean_difference": 0.0267, "mean_absolute_difference_as_percent_of_the_mean_size": 10.8, "mean_absolute_difference_in_changes_between_members_as_percent_of_their_mean_size": 39.6}, "B2GP-PLYP-D3(BJ) against ωB97M-V": {"on_each_member's_sign": {"agree": 3, "disagree": 0}, "on_each_pair's_order": {"agree": 3, "disagree": 0}, "mean_difference": 0.04, "mean_absolute_difference_as_percent_of_the_mean_size": 5.9, "mean_absolute_difference_in_changes_between_members_as_percent_of_their_mean_size": 0.0}, "CCSD(T) against ωB97M-V": {"on_each_member's_sign": {"agree": 2, "disagree": 0}, "on_each_pair's_order": {"agree": 1, "disagree": 0}, "mean_difference": -0.005, "mean_absolute_difference_as_percent_of_the_mean_size": 4.7, "mean_absolute_difference_in_changes_between_members_as_percent_of_their_mean_size": 45.5}}}, {"quantity": "the threshold at 0 K of dissociative ionisation, in eV", "methods_and_checks": ["A threshold is the least energy that an electron has to bring for the parts at rest, with no barrier or resonance calculated, and a negative one means that the step gives out energy. Single points in PySCF, in a triple-zeta basis with diffuse functions (quadruple zeta for CCSD(T)), on ωB97X-D3(BJ) structures, with a shared spin–orbit shift and, unless the value is vertical, zero-point energy. A member may never have been made. Each ion has the lowest form that any start reached. Other isomers weren't searched for, and may lie lower. The check that follows covers only the members that are marked as within it. On 16 measured thresholds of dissociative ionisation (of halomethanes, three hydrides and three carbonyls), ωB97M-V is off by a mean of 0.25 eV (2.1%), which passes the limit of 3% that was set beforehand, as do its trends."], "members": [{"member": "e⁻ + GeCl → Ge⁺ + Cl + 2 e⁻", "ωB97M-V": 11.73, "PBE0-D3(BJ)": 11.92, "r²SCAN-D4": 12.12, "B2GP-PLYP-D3(BJ)": 11.75, "CCSD(T)": 11.77}, {"member": "e⁻ + GeEtCl → GeEt⁺ + Cl + 2 e⁻", "ωB97M-V": 10.92, "PBE0-D3(BJ)": 10.98, "r²SCAN-D4": 11.09, "B2GP-PLYP-D3(BJ)": 10.96, "CCSD(T)": 11.01}, {"member": "e⁻ + GeEt3Cl → GeEt3⁺ + Cl + 2 e⁻", "ωB97M-V": 10.56, "PBE0-D3(BJ)": 10.51, "r²SCAN-D4": 10.59, "B2GP-PLYP-D3(BJ)": 10.54}], "agreement": {"margin": 0.05, "all methods": {"on_each_member's_sign": {"agree": 3, "disagree": 0}, "on_each_pair's_order": {"agree": 3, "disagree": 0}}, "PBE0-D3(BJ) against ωB97M-V": {"on_each_member's_sign": {"agree": 3, "disagree": 0}, "on_each_pair's_order": {"agree": 3, "disagree": 0}, "mean_difference": 0.0667, "mean_absolute_difference_as_percent_of_the_mean_size": 0.9, "mean_absolute_difference_in_changes_between_members_as_percent_of_their_mean_size": 20.5}, "r²SCAN-D4 against ωB97M-V": {"on_each_member's_sign": {"agree": 3, "disagree": 0}, "on_each_pair's_order": {"agree": 3, "disagree": 0}, "mean_difference": 0.197, "mean_absolute_difference_as_percent_of_the_mean_size": 1.8, "mean_absolute_difference_in_changes_between_members_as_percent_of_their_mean_size": 30.8}, "B2GP-PLYP-D3(BJ) against ωB97M-V": {"on_each_member's_sign": {"agree": 3, "disagree": 0}, "on_each_pair's_order": {"agree": 3, "disagree": 0}, "mean_difference": 0.0133, "mean_absolute_difference_as_percent_of_the_mean_size": 0.2, "mean_absolute_difference_in_changes_between_members_as_percent_of_their_mean_size": 5.1}, "CCSD(T) against ωB97M-V": {"on_each_member's_sign": {"agree": 2, "disagree": 0}, "on_each_pair's_order": {"agree": 1, "disagree": 0}, "mean_difference": 0.065, "mean_absolute_difference_as_percent_of_the_mean_size": 0.6, "mean_absolute_difference_in_changes_between_members_as_percent_of_their_mean_size": 6.2}}}, {"quantity": "the threshold at 0 K of dissociative attachment, with the electron on what remains, in eV", "methods_and_checks": ["A threshold is the least energy that an electron has to bring for the parts at rest, with no barrier or resonance calculated, and a negative one means that the step gives out energy. Single points in PySCF, in a triple-zeta basis with diffuse functions (quadruple zeta for CCSD(T)), on ωB97X-D3(BJ) structures, with a shared spin–orbit shift and, unless the value is vertical, zero-point energy. A member may never have been made. Each ion has the lowest form that any start reached. Other isomers weren't searched for, and may lie lower. Thresholds of attachment aren't checked against measurements."], "members": [{"member": "e⁻ + GeCl → Ge⁻ + Cl", "ωB97M-V": 2.91, "PBE0-D3(BJ)": 2.78, "r²SCAN-D4": 2.73, "B2GP-PLYP-D3(BJ)": 2.87, "CCSD(T)": 2.7}, {"member": "e⁻ + GeEtCl → GeEt⁻ + Cl", "ωB97M-V": 3.42, "PBE0-D3(BJ)": 3.26, "r²SCAN-D4": 3.17, "B2GP-PLYP-D3(BJ)": 3.34, "CCSD(T)": 3.24}, {"member": "e⁻ + GeEt3Cl → GeEt3⁻ + Cl", "ωB97M-V": 3.23, "PBE0-D3(BJ)": 3.29, "r²SCAN-D4": 3.23, "B2GP-PLYP-D3(BJ)": 3.26}], "agreement": {"margin": 0.05, "all methods": {"on_each_member's_sign": {"agree": 3, "disagree": 0}, "on_each_pair's_order": {"agree": 2, "disagree": 1}}, "PBE0-D3(BJ) against ωB97M-V": {"on_each_member's_sign": {"agree": 3, "disagree": 0}, "on_each_pair's_order": {"agree": 2, "disagree": 0, "too_close_to_tell": 1}, "mean_difference": -0.0767, "mean_absolute_difference_as_percent_of_the_mean_size": 3.7, "mean_absolute_difference_in_changes_between_members_as_percent_of_their_mean_size": 43.1}, "r²SCAN-D4 against ωB97M-V": {"on_each_member's_sign": {"agree": 3, "disagree": 0}, "on_each_pair's_order": {"agree": 2, "disagree": 1}, "mean_difference": -0.143, "mean_absolute_difference_as_percent_of_the_mean_size": 4.5, "mean_absolute_difference_in_changes_between_members_as_percent_of_their_mean_size": 49.0}, "B2GP-PLYP-D3(BJ) against ωB97M-V": {"on_each_member's_sign": {"agree": 3, "disagree": 0}, "on_each_pair's_order": {"agree": 3, "disagree": 0}, "mean_difference": -0.03, "mean_absolute_difference_as_percent_of_the_mean_size": 1.6, "mean_absolute_difference_in_changes_between_members_as_percent_of_their_mean_size": 21.6}, "CCSD(T) against ωB97M-V": {"on_each_member's_sign": {"agree": 2, "disagree": 0}, "on_each_pair's_order": {"agree": 1, "disagree": 0}, "mean_difference": -0.195, "mean_absolute_difference_as_percent_of_the_mean_size": 6.2, "mean_absolute_difference_in_changes_between_members_as_percent_of_their_mean_size": 5.9}}}]}